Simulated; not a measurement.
{"series": "SiHBr* → SiH* + Br*, on the clean faces of conductors", "what_changes": "the face", "about": "These values are gathered from the members' own records, and the series may have further members that aren't given here. A pair of members is compared in the methods that have both. The methods disagree on it if two put it in opposite orders, each by more than any stated margin, and it's otherwise too close to tell if one is within that margin. Signs are counted likewise. A percentage is null where the mean size is within the margin. Agreement between methods doesn't show that they're right.", "quantities": [{"quantity": "the reaction's energy, in eV", "methods_and_checks": ["Plane-wave PAW DFT. rev-vdW-DF2 made the structures and vibrations, from starts that learned potentials proposed, and r²SCAN+rVV10, optB88-vdW and RPBE are single points on those structures. optB88-vdW is close kin to rev-vdW-DF2, so their agreement shows little, and RPBE has no dispersion, so it binds large fragments too weakly. A star marks what is adsorbed. Each fragment is alone in its cell on a clean face, where a film that grows is crowded and rough. Energies are electronic, with no zero-point energy unless they say so. Against 9 binding energies of H, O and small molecules on Ru, Rh and Ir, derived from measurements, the mean absolute error was 0.33 eV (29% of the mean size) in rev-vdW-DF2, 0.49 (43%) in r²SCAN+rVV10, 0.33 (29%) in optB88-vdW and 0.29 (25%) in RPBE. In rev-vdW-DF2, all of them were too strong. RPBE's error is mostly that of NH₃ and two alkanes, which it binds too weakly or not at all. In rev-vdW-DF2, 7 differences between them of over 0.2 eV (0.61 on average) were 25% off, and 100% had the right sign. So rev-vdW-DF2 missed our pass mark (0.2 eV and 25%, with differences under 50% off and 85% right in sign). Trends between faces are barely tested. No measured case had a halogen, a precursor or a large ligand, or was on Mo or a compound."], "members": [{"member": "C49-TiSi₂(021)", "rev-vdW-DF2": -0.73, "r²SCAN+rVV10": -0.75, "optB88-vdW": -0.62, "RPBE": -0.51}, {"member": "C54-TiSi₂(111)", "rev-vdW-DF2": 0.02, "r²SCAN+rVV10": 0.12, "optB88-vdW": 0.12, "RPBE": 0.22}, {"member": "C54-TiSi₂(131)", "rev-vdW-DF2": -0.62, "r²SCAN+rVV10": -0.54, "optB88-vdW": -0.68, "RPBE": -0.62}, {"member": "HfSi(210)", "rev-vdW-DF2": -0.1, "r²SCAN+rVV10": -0.12, "optB88-vdW": -0.19, "RPBE": -0.22}, {"member": "Mo(321)", "rev-vdW-DF2": -1.2, "r²SCAN+rVV10": -1.28, "optB88-vdW": -1.22, "RPBE": -1.19}, {"member": "Mo₃Si(110)", "rev-vdW-DF2": -0.09, "r²SCAN+rVV10": -0.07, "optB88-vdW": -0.09, "RPBE": 0.1}, {"member": "Mo₅Si₃(110)", "rev-vdW-DF2": -0.49, "r²SCAN+rVV10": -0.55, "optB88-vdW": -0.45, "RPBE": -0.31}, {"member": "NbSi₂(10-12)", "rev-vdW-DF2": -0.63, "r²SCAN+rVV10": -0.71, "optB88-vdW": -0.62, "RPBE": -0.52}, {"member": "TaSi₂(10-12)", "note": "SiHBr* moves an atom of the slab by 1.15 Å, so it doesn't simply lie on the face as that was cut.", "rev-vdW-DF2": -0.39, "r²SCAN+rVV10": -0.49, "optB88-vdW": -0.29, "RPBE": -0.32}, {"member": "TiSi(210)", "rev-vdW-DF2": 0.06, "r²SCAN+rVV10": 0.04, "optB88-vdW": -0.02, "RPBE": -0.03}, {"member": "W(110)", "rev-vdW-DF2": -1.03, "r²SCAN+rVV10": -1.13, "optB88-vdW": -1.02, "RPBE": -0.75}, {"member": "ZrSi₂(021)", "rev-vdW-DF2": -0.87, "r²SCAN+rVV10": -0.95, "optB88-vdW": -0.81, "RPBE": -0.67}, {"member": "hexagonal MoSi₂(10-11)", "note": "Br* moves an atom of the slab by 0.8 Å, so it doesn't simply lie on the face as that was cut.", "rev-vdW-DF2": -0.58, "r²SCAN+rVV10": -0.7, "optB88-vdW": -0.47, "RPBE": -0.45}, {"member": "tetragonal MoSi₂(110)", "rev-vdW-DF2": -0.43, "r²SCAN+rVV10": -0.41, "optB88-vdW": -0.48, "RPBE": -0.28}, {"member": "tetragonal MoSi₂(112)", "note": "SiH* moves distant atoms of the slab by up to 0.42 Å, so its energy may include a change of the face itself.", "rev-vdW-DF2": -0.34, "r²SCAN+rVV10": -0.4, "optB88-vdW": -0.26, "RPBE": -0.38}, {"member": "tetragonal WSi₂(112)", "note": "SiHBr* moves distant atoms of the slab by up to 0.46 Å, so its energy may include a change of the face itself.", "rev-vdW-DF2": -0.33, "r²SCAN+rVV10": -0.38, "optB88-vdW": -0.32, "RPBE": -0.35}], "agreement": {"margin": 0.05, "all methods but RPBE": {"on_each_member's_sign": {"agree": 14, "disagree": 0, "too_close_to_tell": 2}, "on_each_pair's_order": {"agree": 101, "disagree": 4, "too_close_to_tell": 15}}, "all methods": {"on_each_member's_sign": {"agree": 13, "disagree": 1, "too_close_to_tell": 2}, "on_each_pair's_order": {"agree": 96, "disagree": 9, "too_close_to_tell": 15}}, "r²SCAN+rVV10 against rev-vdW-DF2": {"on_each_member's_sign": {"agree": 14, "disagree": 0, "too_close_to_tell": 2}, "on_each_pair's_order": {"agree": 106, "disagree": 0, "too_close_to_tell": 14}, "mean_difference": -0.0356, "mean_absolute_difference_as_percent_of_the_mean_size": 12.8, "mean_absolute_difference_in_changes_between_members_as_percent_of_their_mean_size": 17.1}, "optB88-vdW against rev-vdW-DF2": {"on_each_member's_sign": {"agree": 14, "disagree": 0, "too_close_to_tell": 2}, "on_each_pair's_order": {"agree": 106, "disagree": 1, "too_close_to_tell": 13}, "mean_difference": 0.0206, "mean_absolute_difference_as_percent_of_the_mean_size": 11.8, "mean_absolute_difference_in_changes_between_members_as_percent_of_their_mean_size": 19.0}, "RPBE against rev-vdW-DF2": {"on_each_member's_sign": {"agree": 13, "disagree": 1, "too_close_to_tell": 2}, "on_each_pair's_order": {"agree": 101, "disagree": 5, "too_close_to_tell": 14}, "mean_difference": 0.0919, "mean_absolute_difference_as_percent_of_the_mean_size": 25.4, "mean_absolute_difference_in_changes_between_members_as_percent_of_their_mean_size": 33.6}}}, {"quantity": "the barrier, as the rise from the reactants to the highest of them, the top and the products, in eV", "methods_and_checks": ["Plane-wave PAW DFT. rev-vdW-DF2 made the structures and vibrations, from starts that learned potentials proposed, and r²SCAN+rVV10, optB88-vdW and RPBE are single points on those structures. optB88-vdW is close kin to rev-vdW-DF2, so their agreement shows little, and RPBE has no dispersion, so it binds large fragments too weakly. A star marks what is adsorbed. Each fragment is alone in its cell on a clean face, where a film that grows is crowded and rough. Energies are electronic, with no zero-point energy unless they say so. Against 15 barriers of small molecules on Ru, Rh, Ir and NiAl, derived from measurements (three are those of functionals that match molecular beams, one of them RPBE), the mean absolute error was 0.41 eV (46% of the mean size) in rev-vdW-DF2, 0.50 (55%) in r²SCAN+rVV10, 0.35 (39%) in optB88-vdW and 0.16 (18%) in RPBE. On average rev-vdW-DF2 put the 7 from the gas 0.56 eV (77%) too low, the 5 splittings on the surface 0.29 eV (31%) too low and the 3 recombinations 0.28 eV (22%) too high. In rev-vdW-DF2, 29 differences between them of over 0.2 eV (0.87 on average) were 58% off, and 86% had the right sign. So rev-vdW-DF2 missed our pass mark (0.2 eV and 25%, with differences under 50% off and 85% right in sign). RPBE met it. Trends between faces are barely tested. No measured case had a halogen, a precursor or a large ligand, or was on Mo or a silicide."], "members": [{"member": "C49-TiSi₂(021)", "rev-vdW-DF2": 0.13, "r²SCAN+rVV10": 0.25, "optB88-vdW": 0.16, "RPBE": 0.19}, {"member": "C54-TiSi₂(111)", "rev-vdW-DF2": 0.5, "r²SCAN+rVV10": 0.62, "optB88-vdW": 0.49, "RPBE": 0.54}, {"member": "C54-TiSi₂(131)", "rev-vdW-DF2": 0.04, "r²SCAN+rVV10": 0.06, "optB88-vdW": 0.02, "RPBE": 0.03}, {"member": "HfSi(210)", "rev-vdW-DF2": 0.04, "r²SCAN+rVV10": 0.05, "optB88-vdW": 0.01, "RPBE": 0.04}, {"member": "Mo(321)", "note": "On the lowest proposed path DFT found no saddle, and its start relaxed straight to the products.", "rev-vdW-DF2": 0.12, "r²SCAN+rVV10": 0.14, "optB88-vdW": 0.09, "RPBE": 0.03}, {"member": "Mo₃Si(110)", "rev-vdW-DF2": 0.23, "r²SCAN+rVV10": 0.35, "optB88-vdW": 0.19, "RPBE": 0.44}, {"member": "Mo₅Si₃(110)", "rev-vdW-DF2": 0.52, "r²SCAN+rVV10": 0.58, "optB88-vdW": 0.55, "RPBE": 0.66}, {"member": "NbSi₂(10-12)", "rev-vdW-DF2": 0.42, "r²SCAN+rVV10": 0.43, "optB88-vdW": 0.37, "RPBE": 0.55}, {"member": "TaSi₂(10-12)", "note": "SiHBr* moves an atom of the slab by 1.15 Å, so it doesn't simply lie on the face as that was cut.", "rev-vdW-DF2": 0.6, "r²SCAN+rVV10": 0.64, "optB88-vdW": 0.61, "RPBE": 0.65}, {"member": "TiSi(210)", "rev-vdW-DF2": 0.18, "r²SCAN+rVV10": 0.23, "optB88-vdW": 0.14, "RPBE": 0.18}, {"member": "W(110)", "rev-vdW-DF2": 0.25, "r²SCAN+rVV10": 0.4, "optB88-vdW": 0.25, "RPBE": 0.56}, {"member": "ZrSi₂(021)", "rev-vdW-DF2": 0.21, "r²SCAN+rVV10": 0.32, "optB88-vdW": 0.25, "RPBE": 0.43}, {"member": "hexagonal MoSi₂(10-11)", "note": "Br* moves an atom of the slab by 0.8 Å, so it doesn't simply lie on the face as that was cut.", "rev-vdW-DF2": 0.33, "r²SCAN+rVV10": 0.33, "optB88-vdW": 0.37, "RPBE": 0.4}, {"member": "tetragonal MoSi₂(110)", "rev-vdW-DF2": 0.17, "r²SCAN+rVV10": 0.36, "optB88-vdW": 0.14, "RPBE": 0.42}, {"member": "tetragonal MoSi₂(112)", "note": "SiH* moves distant atoms of the slab by up to 0.42 Å, so its energy may include a change of the face itself.", "rev-vdW-DF2": 0.14, "r²SCAN+rVV10": 0.21, "optB88-vdW": 0.16, "RPBE": 0.16}, {"member": "tetragonal WSi₂(112)", "note": "SiHBr* moves distant atoms of the slab by up to 0.46 Å, so its energy may include a change of the face itself.", "rev-vdW-DF2": 0.13, "r²SCAN+rVV10": 0.18, "optB88-vdW": 0.15, "RPBE": 0.15}], "agreement": {"margin": 0.05, "all methods but RPBE": {"on_each_member's_sign": {"agree": 14, "disagree": 0, "too_close_to_tell": 2}, "on_each_pair's_order": {"agree": 85, "disagree": 1, "too_close_to_tell": 34}}, "all methods": {"on_each_member's_sign": {"agree": 13, "disagree": 0, "too_close_to_tell": 3}, "on_each_pair's_order": {"agree": 80, "disagree": 1, "too_close_to_tell": 39}}, "r²SCAN+rVV10 against rev-vdW-DF2": {"on_each_member's_sign": {"agree": 14, "disagree": 0, "too_close_to_tell": 2}, "on_each_pair's_order": {"agree": 90, "disagree": 1, "too_close_to_tell": 29}, "mean_difference": 0.0712, "mean_absolute_difference_as_percent_of_the_mean_size": 28.4, "mean_absolute_difference_in_changes_between_members_as_percent_of_their_mean_size": 33.5}, "optB88-vdW against rev-vdW-DF2": {"on_each_member's_sign": {"agree": 14, "disagree": 0, "too_close_to_tell": 2}, "on_each_pair's_order": {"agree": 92, "disagree": 0, "too_close_to_tell": 28}, "mean_difference": -0.00375, "mean_absolute_difference_as_percent_of_the_mean_size": 11.0, "mean_absolute_difference_in_changes_between_members_as_percent_of_their_mean_size": 18.7}, "RPBE against rev-vdW-DF2": {"on_each_member's_sign": {"agree": 13, "disagree": 0, "too_close_to_tell": 3}, "on_each_pair's_order": {"agree": 87, "disagree": 1, "too_close_to_tell": 32}, "mean_difference": 0.0888, "mean_absolute_difference_as_percent_of_the_mean_size": 40.4, "mean_absolute_difference_in_changes_between_members_as_percent_of_their_mean_size": 64.3}}}]}